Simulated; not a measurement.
{"formula": "V3Rh", "space_group": "Pm-3n", "property": "Bader charges", "method": {"name": "r²SCAN, with Bader's analysis of the density", "program": "our DFT code", "known_error": "In our tests on over 100 crystals, our DFT code's and VASP's mean charges of an element differed by 0.01 e in the median, and by about 0.3 e at most, in perchlorates, where our DFT code's match a calculation with all the electrons."}, "notes": ["A Bader charge is not an oxidation state: in a salt it's usually smaller, and in an alloy it also counts how the atoms share the space.", "Our own script averages the atoms' charges, and gives any maximum of the density on a bond between two like atoms of a non-metal or metalloid to those atoms.", "Electrons between the atoms, as in an electride, count as an atom's unless the density has a maximum there."], "structure": {"cell": {"a": 4.747}, "sites": [["V", "6c", 0.25, 0, 0.5], ["Rh", "2a", 0, 0, 0]], "relaxed_in": "r²SCAN", "starting_structure": "a measured one from the Crystallography Open Database"}, "values": {"mean_charges_e": {"V": 0.68, "Rh": -2.03}, "mean_basin_volumes_Å3": {"V": 11.0, "Rh": 20.5}}, "ground_state": {"method": "r²SCAN", "program": "our DFT code", "energy_above_hull_meV_per_atom": 0, "magnetic_order": "none"}, "run_times": {"this_property": ["Our DFT code, r²SCAN single point with Bader charges (8 atoms, 864 k-points): 10 s on 4 vCPUs (AMD EPYC)."]}}